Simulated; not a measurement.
{"formula": "Ca2Pd6P", "space_group": "C2/m", "property": "relaxed structure and formation energy", "method": {"name": "r²SCAN", "program": "dft", "known_error": "On alloys and other crystals with few anions or none in our tests, it missed measured formation enthalpies by 0.05 eV per atom and volumes by 1.5% on average. Its competing phases and elements may have used any of our builds. Put on one zero, their energies agreed within 0.13 meV per atom in nine of ten, but about one magnetic run in fifty ended in another state."}, "notes": ["A learned potential took the relaxation's first steps, and DFT finished it. No distortion of lower symmetry was looked for, except any that an order of spins or orbitals brings, so the crystal may be unstable against one.", "The hull is built from a list of measured and predicted phases of these elements, in the same method. Most of those were relaxed by a learned potential and then loosely by DFT, which in a few left the potential's cell as it was.", "In our tests the cohesive energies of 22 transition metals missed by 0.4 eV per atom on average, and a compound carries its elements' errors in proportion.", "The states at the Fermi level are averaged over about 0.1 eV.", "A label such as Pd1 counts that element's sites, in the structure's order.", "The formation energy is relative to fcc Ca, fcc Pd (ferromagnetic in r²SCAN, unlike the real metal; the moments lower that metal by about 10 meV per Pd atom) and black P (measured enthalpies usually start from red P or else from white P, which lies higher)."], "values": {"formation_energy_eV_per_atom": -0.717, "energy_above_hull_meV_per_atom": 82, "cohesive_energy_eV_per_atom": 4.29, "band_gap_eV": 0.0, "states_at_fermi_level_per_eV_per_atom": 0.35, "unenhanced_sommerfeld_coefficient_mJ_per_K2_per_mol_of_atoms": 0.84, "density_g_per_cm3": 7.96, "volume_Å3_per_atom": 17.38, "magnetic_order": "none", "dimensions_of_bonding": 3, "is_polar": false, "nearest_neighbours_Å": {"Pd–P": 2.31, "Ca–Pd": 2.91}, "neighbours": {"Ca": "11 Pd at 2.91 to 3.29 Å", "Pd1": "1 P at 2.31 Å, 7 Pd at 2.81 to 2.95 Å and 3 Ca (2 at 2.91 and 1 at 3.10 Å)", "Pd2": "1 P at 2.35 Å, 6 Pd at 2.77 to 2.95 Å and 4 Ca at 2.92 to 3.29 Å", "P": "6 Pd (2 at 2.31 and 4 at 2.35 Å) [PPd₆ octahedron, angles 76 to 104°]"}, "shortest_distances_of_other_pairs_Å": {"Ca–Ca": 3.84}, "lowest_mixture_of_other_formulas": [{"formula": "CaPd2", "space_group": "Fd-3m", "share_of_atoms": 0.458, "formation_energy_eV_per_atom": -0.716, "structure_is_from": "the Materials Project"}, {"formula": "Ca3Pd20P6", "space_group": "Fm-3m", "share_of_atoms": 0.403, "formation_energy_eV_per_atom": -0.703, "structure_is_from": "Alexandria"}, {"formula": "CaPd3P", "space_group": "Aea2", "share_of_atoms": 0.139, "formation_energy_eV_per_atom": -0.852, "structure_is_from": "OQMD"}], "energy_above_that_mixture_meV_per_atom": 13}, "structure": {"cell": {"a": 10, "b": 5.705, "c": 5.714, "beta": 106.33}, "sites": [["Ca", "4i", 0.3654, 0, 0.1851], ["Pd", "4i", 0.1208, 0, 0.7093], ["Pd", "8j", 0.1365, 0.254, 0.2945], ["P", "2a", 0, 0, 0]], "relaxed_in": "r²SCAN", "before_relaxation": {"source": "a calculated one from the Alexandria database", "space_group": "C2/m", "cell": {"a": 10.066, "b": 5.768, "c": 5.757, "beta": 106.35}, "sites": [["Ca", "4i", 0.3649, 0, 0.1856], ["Pd", "4i", 0.1216, 0, 0.7103], ["Pd", "8j", 0.1357, 0.2541, 0.2938], ["P", "2a", 0, 0, 0]]}}, "notes_on_the_results": {"notes": ["The crystal lies 82 meV per atom above another structure of this formula, one built by analogy with a form of Ca₂Pd₆Si, in space group R-3m. That structure has a formation energy of −0.799 eV per atom and 17.3 Å³ per atom, and is listed with 9 atoms in its primitive cell. On its own mesh of k-points, that structure's gap is zero in r²SCAN.", "The relaxed crystal is itself among the listed phases, one from Alexandria.", "No lower state came from starting with parallel spins."]}, "run_times": {"relaxation_and_ground_state": ["The learned potential PET-MAD, first guess at the structure, which DFT may not use (9 atoms): 14 s on 4 vCPUs (Intel Xeon).", "r²SCAN single point, 2 runs (9 atoms): 12 s (6×6×6 k-mesh, light settings) and 13 s (60 k-points, spin-polarised) on 4 vCPUs (AMD EPYC).", "r²SCAN single point, 3 runs (9 atoms): from 8 s to 10 s (both of those: 6×6×6 k-mesh, spin-polarised, light settings) on 16 vCPUs (AMD EPYC), summing to 28 s.", "r²SCAN relaxation (9 atoms, 245 k-points, 6 steps): 12 s on 16 vCPUs (AMD EPYC).", "r²SCAN single point with band energies (9 atoms, 288 k-points, bands at 398 k-points): 21 s on 16 vCPUs (Intel Xeon).", "Together these used 19 vCPU-minutes."]}}